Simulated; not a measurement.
{"material": "amorphous SiO₂/largely crystalline HfO₂ with an oxide layer of 50% Sc and 50% Tc", "family": "dipole layers between amorphous silica and largely crystalline hafnia", "design": {"dopant": "Sc", "codopant": "Tc", "share": 50}, "added_cations_1e14_per_cm2": {"Sc": 3.63, "Tc": 3.63}, "method": "Learned potentials made this structure. NEP89 quenched the two films, and PET-MAD relaxed them, and then, with every mass set to 25 u, melted the middle of the stack at 5000 K, held it at 3200 K for 4.5 ps, cooled it to 1400 K in 9 ps and then to 100 K, and relaxed it. r²SCAN at 500 eV (PAW, Γ point, dipole correction) then relaxed it for up to 12 steps, towards 0.12 eV/Å. Atoms tagged 0 stayed where the potentials put them, and those tagged 2 moved as one body. The undoped stacks' and crystalline oxides' values were calculated beforehand in the DFT code, with the same PAW files. A threshold shift is the vacuum step of a blank, which is the same stack with a layer of HfO₂, less this stack's. In trials with Tc alone, no chain of bonds joined the silica to the hafnia in 8 of 11 cells. The shift of such a cell is that of two separate faces with the oxide between them, and not of a bonded gate stack.", "check_against_measurements": "This method missed its check: for six elements, differences between mean shifts were 0.32 V off, where 0.25 was allowed and predicting no change gives 0.44. That supports a large change's direction, and not its size. The other quantities are unchecked. Measured with Sc alone, in other stacks: −0.05 V for a whole film of its oxide, with fixed charge taken out (Adachi et al., ECS Transactions 11(4), 157, 2007). No measured shift was compared for Tc.", "limits": "There is no silicon channel, gate metal or fixed charge, and the layer was put at the interface by hand. The potentials have no explicit long-range electrostatics. PET-MAD's energies favour large dipoles more than r²SCAN's do, so it probably exaggerates differences between layers. The slab's free faces can set its gap. The melt's height is fixed by an assumed volume for each oxide, which the added thickness mostly repeats.", "note": "This is one small glass. Its step scatters from glass to glass by 0.6 to 1.2 V, depending on the layer, so only the mean of many is a prediction. A state's shares are as the DFT code divides it among the atoms, and another division would give other shares.", "zero_of_the_shifts": "The blank only adds HfO₂ to HfO₂, which should shift nothing, yet its vacuum step lies 0.26 ± 0.05 V from that of the stack with no layer, for an unknown cause. So the zero of these shifts is unsure by about that much, and those from the blank were mostly more negative than the measured ones. This layer's mean shift is negative from the blank and positive from the stack with no layer, so the calculation doesn't show which way it moves a threshold.", "threshold_shift_of_all_cells_V": {"mean": -0.241, "standard_error": 0.084, "cells": 105, "mean_from_the_stack_with_no_layer": 0.039}, "r2SCAN": {"vacuum_step_hafnia_less_silica_eV": -0.203, "slab_gap_eV": 2.099, "highest_filled_state_shares": {"O": 0.93, "Si": 0.0, "Hf": 0.05, "Tc": 0.01, "Sc": 0.02}, "lowest_empty_state_shares": {"O": 0.49, "Si": 0.0, "Hf": 0.01, "Tc": 0.48, "Sc": 0.02}, "threshold_shift_V": -1.588, "largest_force_left_eV_per_angstrom": 1.612, "dopants": {"Sc": {"effective_coordination_number": 4.08, "oxygen_bond_angstrom": 2.005, "share_of_its_oxygens_on_Si": 0.35, "share_of_its_oxygens_on_Hf": 0.24}, "Tc": {"effective_coordination_number": 3.91, "oxygen_bond_angstrom": 1.706, "share_of_its_oxygens_on_Si": 0.0, "share_of_its_oxygens_on_Hf": 0.31}}, "Si_O_Si_bridges": 46, "oxygens_on_one_Si": 4, "O_O_bonds": 0}, "structure_from_the_learned_potentials": {"cell_angstrom": [10.5, 10.5, 31.0], "elements": "O O Si O Si O Si O O O O Si O Si O O Si O O O O O O Si O O O O Si O O O Si Si Si O O Si O O Si O Si O O Si Si O O Si O Si Si O Si Si O O O O O O O O O O O Si O O Si Si Hf O O Hf O Hf Hf O O O O O O Hf O Hf O O O O O Hf Hf O Hf Hf O O Hf Hf O O Hf Hf Hf O O Hf O Hf O O O O O O Hf Hf O O O Hf O Hf O O O O O O O O O O O O Hf O O O Hf Hf O O Tc O O O O Tc O Tc Sc Tc O O O O Sc O O O O Sc O Sc O O O O", "tags": "1110001100010010101011111100111101111010010011000101000010111001101101012222221122122222112122221221112112112121112222121212112111211111211211211111111111111111111111111111", "positions_angstrom": [[7.039, 2.562, 10.592], [3.402, 5.598, 10.083], [0.536, 6.252, 11.102], [10.055, 2.446, 9.244], [4.059, 4.326, 6.294], [10.076, 6.903, 8.086], [3.304, 6.404, 11.484], [7.992, 1.251, 12.648], [9.13, 8.247, 6.207], [6.52, 6.773, 8.049], [8.006, 0.011, 6.139], [4.652, 8.91, 11.056], [5.602, 4.932, 6.228], [1.937, 6.441, 5.986], [1.076, 7.38, 10.034], [5.473, 0.71, 6.876], [6.271, 5.294, 12.549], [7.048, 4.171, 8.281], [7.202, 6.752, 12.503], [9.766, 10.467, 7.992], [9.027, 0.336, 10.424], [5.425, 8.066, 9.931], [4.229, 10.323, 10.217], [3.062, 0.683, 9.638], [4.796, 3.341, 9.65], [9.75, 6.811, 11.868], [3.003, 5.303, 5.448], [2.064, 6.485, 7.611], [9.006, 0.134, 12.029], [6.824, 3.737, 12.925], [2.128, 3.29, 9.625], [4.626, 6.006, 12.338], [3.913, 1.186, 6.72], [8.347, 7.614, 11.72], [6.387, 3.829, 9.795], [5.462, 9.09, 12.388], [1.826, 6.013, 12.072], [9.46, 9.825, 6.502], [6.426, 5.069, 10.827], [7.665, 1.368, 8.334], [1.809, 9.397, 6.243], [8.027, 7.775, 10.122], [6.841, 5.403, 7.225], [6.835, 9.361, 8.252], [8.547, 9.108, 12.353], [0.569, 3.335, 10.172], [6.793, 7.977, 9.108], [0.389, 10.054, 5.718], [3.007, 0.001, 6.011], [4.11, 1.646, 13.625], [3.948, 2.685, 6.002], [3.454, 4.2, 9.324], [1.074, 7.456, 8.446], [0.328, 6.162, 5.681], [9.141, 1.09, 9.008], [9.542, 6.713, 6.559], [5.331, 1.599, 12.495], [3.537, 4.511, 7.775], [4.198, 3.085, 14.311], [2.675, 1.35, 12.794], [0.13, 4.881, 10.303], [3.166, 1.264, 8.166], [1.465, 8.93, 7.806], [0.637, 2.694, 11.658], [3.31, 8.022, 11.297], [2.218, 7.992, 5.481], [0.071, 0.336, 12.546], [6.785, 2.27, 12.195], [8.254, 5.712, 6.446], [1.723, 0.673, 10.457], [6.946, 0.243, 7.382], [1.292, 1.253, 12.006], [9.88, 8.86, 25.115], [2.876, 2.363, 23.546], [8.125, 4.767, 25.541], [8.129, 0.952, 24.026], [9.874, 2.365, 23.543], [4.627, 0.952, 24.029], [4.676, 5.321, 20.267], [8.027, 1.208, 21.851], [2.877, 7.61, 23.529], [1.128, 10.004, 25.547], [6.274, 9.349, 19.878], [8.131, 10.009, 25.547], [9.878, 5.083, 23.727], [6.379, 8.861, 25.119], [6.377, 10.337, 23.737], [1.13, 6.198, 24.009], [4.714, 6.483, 21.923], [6.35, 4.058, 19.901], [4.625, 10.008, 25.552], [0.918, 9.012, 21.163], [9.883, 7.611, 23.527], [2.879, 3.616, 25.127], [6.378, 3.619, 25.123], [8.126, 2.323, 25.498], [2.854, 2.75, 21.451], [9.876, 3.617, 25.125], [9.88, 10.337, 23.731], [1.195, 6.503, 21.798], [4.634, 0.0, 20.285], [8.029, 5.166, 20.327], [4.63, 2.321, 25.503], [9.819, 0.998, 20.012], [6.388, 7.907, 21.373], [1.128, 0.952, 24.025], [9.799, 2.558, 21.385], [3.334, 6.761, 19.827], [1.128, 7.562, 25.485], [9.955, 7.661, 21.437], [1.128, 4.761, 25.543], [0.848, 4.988, 19.714], [4.107, 4.036, 17.119], [2.933, 9.48, 19.822], [6.378, 5.084, 23.721], [8.131, 7.568, 25.48], [6.373, 2.363, 23.542], [2.88, 5.081, 23.729], [2.846, 7.907, 21.304], [8.129, 6.201, 24.007], [1.087, 4.043, 18.059], [4.63, 4.765, 25.543], [8.097, 6.476, 21.916], [2.878, 8.859, 25.117], [8.349, 8.946, 21.204], [7.935, 0.108, 20.113], [1.124, 2.318, 25.5], [1.229, 1.218, 21.788], [6.41, 6.537, 19.929], [8.405, 6.781, 15.199], [6.38, 7.614, 23.528], [3.029, 1.535, 19.81], [1.02, 3.715, 21.399], [1.326, 1.219, 17.996], [8.08, 3.744, 21.791], [9.728, 6.392, 19.891], [4.632, 7.567, 25.48], [4.593, 3.812, 21.732], [6.306, 2.682, 21.452], [2.878, 10.335, 23.733], [5.949, 8.129, 15.735], [4.593, 1.243, 21.902], [4.629, 6.2, 24.008], [1.274, 0.2, 19.968], [4.213, 0.485, 14.731], [9.57, 3.877, 19.805], [7.229, 7.016, 16.363], [2.957, 4.168, 19.845], [0.238, 10.492, 15.707], [9.403, 2.216, 16.578], [4.6, 9.013, 21.69], [1.001, 8.202, 17.475], [5.934, 5.601, 14.247], [0.425, 1.5, 16.447], [2.752, 3.087, 18.064], [6.697, 0.787, 16.839], [6.274, 1.347, 19.923], [0.156, 9.299, 18.55], [1.45, 2.452, 15.497], [6.636, 5.496, 16.924], [5.273, 4.097, 15.585], [1.291, 6.751, 18.329], [5.214, 0.05, 17.412], [2.5, 8.949, 17.027], [6.453, 2.464, 16.556], [5.296, 7.561, 13.737], [7.981, 7.783, 17.664], [4.076, 9.366, 15.75], [3.643, 8.041, 14.505], [7.131, 0.091, 15.385], [7.944, 0.377, 17.989], [0.129, 7.787, 16.121]]}, "structure_after_r2SCAN": {"cell_angstrom": [10.5, 10.5, 31.0], "elements": "O O Si O Si O Si O O O O Si O Si O O Si O O O O O O Si O O O O Si O O O Si Si Si O O Si O O Si O Si O O Si Si O O Si O Si Si O Si Si O O O O O O O O O O O Si O O Si Si Hf O O Hf O Hf Hf O O O O O O Hf O Hf O O O O O Hf Hf O Hf Hf O O Hf Hf O O Hf Hf Hf O O Hf O Hf O O O O O O Hf Hf O O O Hf O Hf O O O O O O O O O O O O Hf O O O Hf Hf O O Tc O O O O Tc O Tc Sc Tc O O O O Sc O O O O Sc O Sc O O O O", "tags": "1110001100010010101011111100111101111010010011000101000010111001101101012222221122122222112122221221112112112121112222121212112111211111211211211111111111111111111111111111", "positions_angstrom": [[7.107, 2.65, 10.56], [3.4, 5.627, 10.072], [0.551, 6.265, 11.105], [10.055, 2.446, 9.244], [4.059, 4.326, 6.294], [10.076, 6.903, 8.086], [3.312, 6.443, 11.467], [8.009, 1.329, 12.618], [9.13, 8.247, 6.207], [6.52, 6.773, 8.049], [8.006, 0.011, 6.139], [4.653, 8.918, 11.043], [5.602, 4.932, 6.228], [1.937, 6.441, 5.986], [1.089, 7.382, 10.027], [5.473, 0.71, 6.876], [6.28, 5.398, 12.475], [7.048, 4.171, 8.281], [7.231, 6.829, 12.434], [9.766, 10.467, 7.992], [9.03, 0.348, 10.421], [5.438, 8.049, 9.949], [4.216, 10.291, 10.159], [3.042, 0.657, 9.623], [4.808, 3.389, 9.663], [9.778, 6.869, 11.85], [3.003, 5.303, 5.448], [2.064, 6.485, 7.611], [9.014, 0.187, 12.029], [6.826, 3.836, 12.866], [2.126, 3.312, 9.624], [4.648, 6.111, 12.307], [3.913, 1.186, 6.72], [8.385, 7.681, 11.684], [6.389, 3.88, 9.784], [5.456, 9.156, 12.364], [1.845, 6.031, 12.064], [9.46, 9.825, 6.502], [6.422, 5.156, 10.766], [7.665, 1.368, 8.334], [1.809, 9.397, 6.243], [8.061, 7.826, 10.086], [6.841, 5.403, 7.225], [6.835, 9.361, 8.252], [8.544, 9.164, 12.342], [0.572, 3.344, 10.172], [6.793, 7.977, 9.108], [0.389, 10.054, 5.718], [3.007, 0.001, 6.011], [4.159, 1.751, 13.512], [3.948, 2.685, 6.002], [3.453, 4.218, 9.33], [1.074, 7.456, 8.446], [0.328, 6.162, 5.681], [9.141, 1.09, 9.008], [9.542, 6.713, 6.559], [5.345, 1.724, 12.357], [3.537, 4.511, 7.775], [4.097, 3.214, 14.135], [2.695, 1.347, 12.768], [0.13, 4.891, 10.319], [3.166, 1.264, 8.166], [1.465, 8.93, 7.806], [0.648, 2.696, 11.651], [3.297, 8.062, 11.287], [2.218, 7.992, 5.481], [0.08, 0.347, 12.542], [6.821, 2.363, 12.151], [8.254, 5.712, 6.446], [1.722, 0.67, 10.453], [6.946, 0.243, 7.382], [1.3, 1.259, 12.005], [9.865, 10.543, 25.112], [2.861, 4.046, 23.543], [8.11, 6.45, 25.538], [8.113, 2.635, 24.023], [9.859, 4.048, 23.54], [4.612, 2.635, 24.026], [4.653, 6.894, 20.316], [8.036, 2.87, 21.838], [2.861, 9.293, 23.527], [1.113, 11.687, 25.544], [6.254, 10.962, 19.899], [8.116, 11.692, 25.544], [9.863, 6.766, 23.724], [6.363, 10.544, 25.116], [6.361, 12.02, 23.734], [1.114, 7.881, 24.006], [4.617, 8.158, 21.884], [6.347, 5.702, 19.89], [4.609, 11.691, 25.549], [0.902, 10.657, 21.187], [9.868, 9.294, 23.524], [2.863, 5.299, 25.125], [6.362, 5.302, 25.12], [8.11, 4.006, 25.496], [2.891, 4.329, 21.44], [9.861, 5.3, 25.122], [9.864, 12.02, 23.728], [1.154, 8.192, 21.897], [4.615, 1.568, 20.356], [8.087, 6.823, 20.196], [4.614, 4.004, 25.5], [9.815, 2.61, 19.968], [6.374, 9.526, 21.366], [1.113, 2.634, 24.022], [9.836, 4.222, 21.335], [2.937, 8.096, 19.903], [1.112, 9.245, 25.482], [9.934, 9.301, 21.447], [1.113, 6.444, 25.54], [1.018, 6.646, 19.666], [4.104, 4.579, 16.848], [2.948, 10.988, 19.823], [6.363, 6.767, 23.718], [8.115, 9.251, 25.478], [6.358, 4.046, 23.54], [2.864, 6.764, 23.726], [2.792, 9.481, 21.328], [8.113, 7.884, 24.004], [1.177, 5.56, 18.098], [4.614, 6.448, 25.54], [8.086, 8.123, 21.847], [2.862, 10.542, 25.114], [8.337, 10.6, 21.201], [7.931, 1.733, 20.119], [1.108, 4.001, 25.497], [1.218, 2.869, 21.761], [6.294, 8.189, 19.924], [8.688, 6.785, 15.339], [6.365, 9.297, 23.526], [2.998, 3.017, 19.814], [1.109, 5.377, 21.355], [1.261, 2.738, 17.937], [8.112, 5.394, 21.708], [9.861, 8.04, 19.906], [4.616, 9.25, 25.478], [4.617, 5.458, 21.777], [6.355, 4.329, 21.427], [2.862, 12.018, 23.731], [6.331, 8.257, 15.776], [4.578, 2.896, 21.899], [4.613, 7.883, 24.005], [1.262, 1.756, 19.972], [4.466, 0.615, 14.596], [9.643, 5.53, 19.797], [7.456, 7.03, 16.434], [3.135, 5.589, 19.755], [-0.382, 12.422, 15.798], [9.229, 4.121, 17.172], [4.58, 10.632, 21.735], [0.842, 9.695, 17.267], [5.973, 5.73, 14.149], [0.114, 3.311, 16.617], [2.721, 4.373, 18.127], [6.973, 1.182, 16.657], [6.282, 2.95, 19.915], [0.323, 10.762, 18.537], [1.001, 4.255, 15.548], [6.614, 5.587, 16.726], [5.206, 4.284, 15.38], [1.063, 8.132, 17.905], [5.561, 0.34, 17.196], [2.36, 10.232, 16.611], [6.54, 2.731, 16.069], [5.415, 7.706, 13.8], [8.114, 7.526, 17.943], [4.217, 9.698, 15.832], [3.869, 8.2, 14.768], [7.66, 0.315, 15.429], [8.061, 1.273, 17.97], [-0.311, 9.589, 16.086]]}, "run_times": ["melt and quench of 2 cells with the learned potential PET-MAD, 64 runs (172 atoms): 2,296 to 7,483 s each on 4 vCPUs (AMD EPYC, Intel Xeon).", "r²SCAN relaxation, 128 runs (172 atoms): 174 to 1,281 s each on 16 vCPUs (AMD EPYC, Intel Xeon).", "HSE06 single point, 4 runs (172 atoms): 741 to 2,002 s each on 16 vCPUs (AMD EPYC, Intel Xeon)."]}